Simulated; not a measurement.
{"formula": "La4Pd3Ga", "space_group": "Pmm2", "property": "surface energy and work function", "of": {"face": "(0 1 1)", "terminations": ["La, with Pd at 0.23 Å, Pd at 0.92 Å, La at 1.15 Å and La at 2.17 Å beneath it as cut", "La, with Pd at 0.26 Å and Ga at 0.93 Å beneath it as cut"]}, "method": {"name": "r²SCAN on a slab", "program": "dft", "known_error": "In our r²SCAN tests, work functions were 0.2 eV too low on average and up to 0.7 (37 faces of 16 crystals), and five elements' mean surface energies within 21% of measurement; compounds' are untested."}, "notes": ["The surface stress is rough: in our test on one face of a metal, it went from 0.8 to 1.9 N/m with the mesh and the thickness.", "The cut breaks 16.3 La–Pd (3.07 to 3.15 Å), 12.2 La–La (3.76 to 4.03 Å), 4.1 La–Ga (3.15 Å), 2.0 Pd–Ga (2.88 Å) and 2.0 Pd–Pd (3.00 Å) bonds per nm², for the two new faces together.", "The slab's two sides differ, so its energy and stress are their means, and any pair of numbers is in the order of the terminations.", "The slab is bare and stoichiometric. A learned potential (PET-OMat) chose its cut and starting positions, from which r²SCAN relaxed it, with its middle held. A reconstruction may have been missed, and no other thickness was tried."], "values": {"mean_surface_energy_J_per_m2": 1.13, "work_function_eV": [2.89, 3.25], "mean_tensile_surface_stress_averaged_over_directions_N_per_m": 0.3, "outer_atoms_move_out_from_slab_middle_A": [{"La": -0.09}, {"La": -0.27}]}, "structure": {"cell": {"a": 4.011, "b": 4.617, "c": 11.354}, "sites": [["La", "1a", 0, 0, 0], ["La", "1b", 0, 0.5, 0.2822], ["La", "1c", 0.5, 0, 0.5081], ["La", "1d", 0.5, 0.5, 0.7692], ["Pd", "1a", 0, 0, 0.7223], ["Pd", "1b", 0, 0.5, 0.553], ["Pd", "1c", 0.5, 0, 0.2163], ["Ga", "1d", 0.5, 0.5, 0.0647]], "relaxed_in": "r²SCAN", "starting_structure": "a calculated one from the Alexandria database", "slab": {"atoms": 24, "thickness_A": 12.8, "surface_cell": {"a": 4.01, "b": 12.26, "gamma": 90.0}}}, "ground_state": {"method": "r²SCAN", "program": "dft", "energy_above_hull_meV_per_atom": 26, "magnetic_order": "none"}, "notes_on_the_results": {"notes": ["Another cut of this face gives 1.13 J/m², as the mean of its two sides."]}, "run_times": {"this_property": ["The learned potential PET-OMat, first guess at the structure, which DFT may not use (8 atoms): 7 s on 4 vCPUs (Intel Xeon).", "The learned potential PET-OMat, screening and relaxations of candidate slabs, 3 runs (at most 112 atoms): from 26 s (1 face) to 2.8 min (13 faces) on 16 vCPUs, summing to 4.2 min.", "r²SCAN relaxation in a fixed cell, 5 runs (cell with vacuum): from 17 s (8 atoms, 72 k-points, 4 steps) to 2.6 min (24 atoms, 36 k-points, 5 steps) on 16 vCPUs, summing to 5.6 min.", "r²SCAN single point, 2 runs (8 atoms, 168 k-points, cell with vacuum): 65 to 95 s each on 4 vCPUs (Intel Xeon).", "r²SCAN single point, 6 runs: from 20 s (8 atoms, 1,008 k-points) to 2.1 min (24 atoms, 70 k-points, cell with vacuum) on 16 vCPUs, summing to 6.9 min.", "Together these used 4.7 vCPU-hours.", "These runs were for 5 cuts of its faces together."]}}